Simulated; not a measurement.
{"formula": "Rb3InSe3", "space_group": "C2/m", "property": "relaxed structure and formation energy", "method": {"name": "r²SCAN+rVV10", "program": "dft"}, "notes": ["A learned potential took the relaxation's first steps, and DFT finished it. No distortion of lower symmetry was looked for, except any that an order of spins or orbitals brings, so the crystal may be unstable against one.", "The hull is built from a list of measured and predicted phases of these elements, in the same method. Most of those were relaxed by a learned potential and then loosely by DFT, which in a few left the potential's cell as it was.", "A label such as Rb1 counts that element's sites, in the structure's order.", "The formation energy is relative to bcc Rb, fcc In and trigonal Se.", "Our list of phases has no other structure of this formula, so none was compared.", "The gap in r²SCAN+rVV10 is typically 20 to 30% too narrow, by our tests."], "values": {"formation_energy_eV_per_atom": -1.249, "energy_above_hull_meV_per_atom": 0, "cohesive_energy_eV_per_atom": 3.14, "band_gap_eV": 2.34, "gap_is_direct": false, "least_direct_gap_eV": 2.41, "density_g_per_cm3": 3.9, "volume_Å3_per_atom": 36.96, "magnetic_order": "none", "dimensions_of_bonding": 3, "is_polar": false, "nearest_neighbours_Å": {"In–Se": 2.54, "Rb–Se": 3.26}, "neighbours": {"Rb1": "6 Se (2 at 3.35, 2 at 3.55 and 2 at 3.62 Å) [RbSe₆ octahedron, angles 73 to 102°]", "Rb2": "6 Se (2 at 3.49, 2 at 3.52 and 2 at 3.89 Å) and 2 In at 3.85 Å", "Rb3": "5 Se (1 at 3.26, 2 at 3.50 and 2 at 3.62 Å) and 1 Rb at 3.38 Å", "In": "4 Se (2 at 2.54, 1 at 2.65 and 1 at 2.66 Å) [InSe₄ tetrahedron, angles 92 to 115°]", "Se1": "2 In at 2.65 and 2.66 Å (88° apart) and 5 Rb (1 at 3.26, 2 at 3.55 and 2 at 3.89 Å)", "Se2": "1 In at 2.54 Å and 6 Rb at 3.35 to 3.62 Å"}, "shortest_distances_of_other_pairs_Å": {"In–In": 3.69}, "lowest_mixture_of_other_formulas": [{"formula": "Rb4In2Se5", "space_group": "P-1", "share_of_atoms": 0.786, "formation_energy_eV_per_atom": -1.201, "structure_is_by_analogy": true}, {"formula": "Rb2Se", "space_group": "Pnma", "share_of_atoms": 0.214, "formation_energy_eV_per_atom": -1.264, "structure_is_by_analogy": true}], "energy_above_that_mixture_meV_per_atom": -34}, "structure": {"cell": {"a": 9.299, "b": 13.939, "c": 8.136, "beta": 101.08}, "sites": [["Rb", "4g", 0, 0.1748, 0], ["Rb", "4h", 0, 0.2428, 0.5], ["Rb", "4i", 0.3927, 0, 0.146], ["In", "4i", 0.1761, 0, 0.6502], ["Se", "4i", 0.1038, 0, 0.3189], ["Se", "8j", 0.1987, 0.3486, 0.22]], "relaxed_in": "r²SCAN+rVV10", "before_relaxation": {"source": "a calculated one, made by putting other elements into a structure from the Materials Project or the Crystallography Open Database and relaxing it with the learned potential PET-OMat", "space_group": "C2/m", "cell": {"a": 9.451, "b": 14.374, "c": 8.306, "beta": 101.36}, "sites": [["Rb", "4g", 0, 0.1776, 0], ["Rb", "4h", 0, 0.241, 0.5], ["Rb", "4i", 0.3935, 0, 0.1488], ["In", "4i", 0.1757, 0, 0.6494], ["Se", "4i", 0.103, 0, 0.3195], ["Se", "8j", 0.1989, 0.3511, 0.2226]]}}, "notes_on_the_results": {"notes": ["Through its 4 Se, In shares an edge with 1 In. That count leaves out Rb.", "The Rb₂Se in the mixture lies 3 meV per atom below a measured form, which is in space group Fm-3m (COD 1535077).", "The relaxed crystal is itself among the listed phases, one built by analogy with a form of Rb₃InS₃.", "No moments survive from a start with parallel spins.", "The band gap is indirect, from the zone-boundary point k = (0, 1, 0) to Γ. The least direct gap lies at Γ. Here k is in the reciprocal axes of the conventional cell."], "on_the_method": {"known_error": "On compounds with a large volume per atom in our tests, it missed measured formation enthalpies by 0.06 eV per atom and volumes by 1.7% on average. Its competing phases and elements may have used any of our builds. Put on one zero, their energies agreed within 0.13 meV per atom in nine of ten, but about one magnetic run in fifty ended in another state."}}, "run_times": {"relaxation_and_ground_state": ["The learned potential PET-MAD, first guess at the structure, which DFT may not use (14 atoms): 14 s on 4 vCPUs (AMD EPYC).", "r²SCAN+rVV10 single point (14 atoms, 3×3×3 k-mesh, spin-polarised): 12 s on 16 vCPUs (Intel Xeon).", "r²SCAN+rVV10 relaxation, 2 runs (14 atoms): 7 s (3×3×3 k-mesh, 6 steps) and 23 s (80 k-points, 2 steps) on 16 vCPUs.", "r²SCAN+rVV10 single point with band energies, 2 runs (14 atoms, 3×3×3 k-mesh): 5 s (bands at 20 k-points) and 15 s (bands at 75 k-points) on 16 vCPUs.", "Together these used 17 vCPU-minutes."]}}